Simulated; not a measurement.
{"formula": "Y2CrN4", "space_group": "P2_1/m", "property": "band gap under pressure", "method": {"name": "r²SCAN, from cells of slightly less and more volume with the shape and atoms relaxed, at 0 K", "program": "dft", "known_error": "In our tests of r²SCAN on nine mostly stiff crystals without moments, the gap's dE/d ln V was on average 1.0 eV from the measured one and its dE/dP 7 meV per GPa, though a soft crystal's error per GPa can be many times that."}, "notes": ["The remaining notes are on the crystal's structure and ground state.", "The gap in r²SCAN is typically 20 to 30% too narrow, by our tests."], "caution": "Some of these results are doubtful; see the notes after them.", "structure": {"cell": {"a": 5.474, "b": 5.429, "c": 6.606, "beta": 108.14}, "sites": [["Y", "2e", 0.2003, 0.25, 0.0369], ["Y", "2e", 0.273, 0.25, 0.5641], ["Cr", "2e", 0.7557, 0.25, 0.1989], ["N", "2e", 0.5513, 0.25, 0.3521], ["N", "2e", 0.586, 0.25, 0.936], ["N", "4f", 0.0323, 0.5055, 0.7427]], "relaxed_in": "r²SCAN", "starting_structure": "a calculated one from the Alexandria database"}, "values": {"gap_slope_with_pressure_meV_per_GPa": -5.2, "gap_slope_with_log_volume_eV": 0.53, "least_direct_gap_slope_with_log_volume_eV": 0.21, "hydrostatic_bulk_modulus_GPa": 102}, "ground_state": {"method": "r²SCAN", "program": "dft", "energy_above_hull_meV_per_atom": 75, "band_gap_eV": 1.45, "magnetic_order": "none"}, "notes_on_the_results": {"notes": ["With 2% less and more volume (steps of 0.02 in ln V), and the shape and atoms relaxed, the pressure changes by +2.16 and −1.92 GPa, which is a bulk modulus of 102 GPa. Each 1% of volume changes a by 0.22%, b by 0.63% and c by 0.09%, and the angles too.", "The r²SCAN gap changes by −10 meV when squeezed and by +11 meV when stretched, so dE/d ln V is 0.53 eV and dE/dP is −5.2 meV per GPa.", "The least direct gap changes by −3 meV when squeezed and by +6 meV when stretched, so its dE/d ln V is 0.21 eV and its dE/dP is −2.0 meV per GPa. The two sides differ, so that slope is rough.", "In this method a strain lowers the structure's energy, so it is mechanically unstable, and these results are for it with its symmetry kept.", "A slope of under 1 eV in the volume is within the method's error, so even its sign is unsure."]}, "run_times": {"this_property": ["r²SCAN relaxation in a fixed cell, 7 runs (14 atoms, 210 k-points): from 8 s (2 steps) to 22 s (5 steps) on 16 vCPUs (AMD EPYC), summing to 2.1 min.", "r²SCAN single point with band energies, 3 runs (14 atoms, 60 k-points, bands at 58 k-points): 8 to 9 s each on 4 vCPUs (AMD EPYC), summing to 26 s.", "Together these used 36 vCPU-minutes."]}}